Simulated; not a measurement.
{"formula": "Ba2CaUO6", "space_group": "C2/m", "property": "point defect", "of": {"defect": "Ba on Ca's site"}, "method": {"name": "r²SCAN supercell at one k-point, searched from several starting structures in PBEsol, corrected for its size, and set against HSE06's band edges", "program": "VASP 6.6.1, with our DFT code for the band edges and the permittivity, and pydefect 0.10.1 for the correction"}, "notes": ["Charges from +2 to −2 were calculated, in a supercell of 60 atoms whose images lie 10.6 Å apart. There, at one mean-value k-point, away from Γ, VASP relaxed 19 defect structures with PBEsol, and then, with r²SCAN, the best at each charge that the defect held. A relaxation stops, often at its first step in the second functional, once it is predicted to gain under 4 meV more in the first or 8 meV in the second, and that gain is counted. One that runs out of steps may have up to 50 meV left. The size correction (after Kumagai and Oba) uses a static permittivity of 14.0 to 19.5 by axis.", "The band edges are HSE06's, by our DFT code, 4.1 eV apart. Aligned by the mean electrostatic potential, HSE06's valence-band top lies 0.77 eV below r²SCAN's, and its conduction-band bottom 0.90 eV above r²SCAN's, whose gap is 2.44 eV with the supercell's settings. These values leave out spin–orbit coupling, which narrows the ground state's gap by 0.29 eV. Unless it is said below, a deep level stays put while those edges move, so its depth changes by that edge's shift.", "The remaining notes are on the crystal's structure and ground state.", "Where empty 5f levels set the gap, that in r²SCAN can be far narrower than a hybrid functional's, and we haven't tested it against measurement.", "With spin–orbit coupling a gap in r²SCAN is usually too narrow, so it needn't be nearer the real one than the gap without."], "caution": "Some of these results are doubtful; see the notes after them.", "values": {"stable_charges": null, "transition_levels": null}, "structure": {"cell": {"a": 10.617, "b": 6.117, "c": 6.193, "beta": 125.52}, "sites": [["Ba", "4i", 0.2502, 0, 0.7431], ["Ca", "2a", 0, 0, 0], ["U", "2d", 0, 0.5, 0.5], ["O", "4i", 0.2652, 0, 0.1902], ["O", "8j", 0.0413, 0.2621, 0.3063]], "relaxed_in": "r²SCAN", "starting_structure": "a calculated one from the Alexandria database"}, "ground_state": {"method": "r²SCAN", "program": "our DFT code", "energy_above_hull_meV_per_atom": 0, "magnetic_order": "none"}, "notes_on_the_results": {"notes": ["The defect's levels aren't settled, since at a charge of −2 a run didn't finish or didn't settle.", "The study goes on without counting those runs of the defect, so none of the numbers below is settled. As the Fermi level rises through the gap, the defect's charge goes from +2 to 0, then −1, then −2. (+2/0) isn't settled: at a charge of +1, its electron might trap itself in so polar a crystal, and no distortion that would trap it was calculated. Whatever that state's energy, the charges +2 and 0 cross 0.32 eV above the valence-band top and 3.79 eV below the conduction-band bottom. The charge of 0 may not be stable at all, since the state at a charge of +1 may lie lower. (0/−1) lies 3.27 eV above the valence-band top and 0.84 eV below the conduction-band bottom. (−1/−2) lies 3.31 eV above the valence-band top and 0.81 eV below the conduction-band bottom.", "At a charge of 0, it has 6 O at 2.51 Å, where Ca had 6 O at 2.33 Å. At a charge of −1, with one unpaired electron and 84% of the atoms' spin on six U, it has 6 O at 2.51 Å, where Ca had 6 O at 2.33 Å. At a charge of +2, it has 6 O at 2.44 to 2.58 Å, where Ca had 6 O at 2.33 Å, and 2 O atoms have moved 1.1 to 1.2 Å off their sites, and two O have formed a bond of 1.49 Å. At a charge of −2, with two unpaired electrons and 85% of the atoms' spin on six U, it has 6 O at 2.50 Å, where Ca had 6 O at 2.33 Å.", "Formation energy, not settled: 1.28 eV with the Fermi level in mid-gap (0.63 eV at the valence-band top and −0.37 eV at the conduction-band bottom), under the conditions of growth that favour the defect most, with chemical potentials, counted from the elements at 0 K, of −4.82 eV for Ba and −5.85 eV for Ca, in equilibrium with solid Ba₃UO₆ (structure by analogy). Under the conditions that favour it least, it costs 0.89 eV more. Where the energy is below zero, the defect would form until it had moved the Fermi level.", "At a charge of −1 the defect can capture a hole from the valence-band top, which frees 3.27 eV. Its luminescence isn't settled, since its levels aren't, so these numbers are only for information. The atoms then move, by 1.0 amu^½ Å in mass-weighted distance, and give 0.29 eV to phonons, so the emission peaks at 2.99 eV. Of that relaxation, 0.24 eV is the correction for the cell's size, mostly for the ions' polarisation beyond it. The motion and its forces are only those within the cell. They relax too little within the cell for the phonons' energy to be told from noise, but by a classical estimate the band is 0.29 eV wide at half its height at 300 K. As it came, that energy is 74 meV, for a Huang–Rhys factor of 3.9, which is only for information. The two states' parabolas cross 7.7 eV up, which is the classical barrier to capture without light. Any error in HSE06's gap passes into these energies.", "At a charge of −2 at least one starting structure didn't settle, or rearranged the whole cell, and is left out. Much of the conduction-band bottom lies on U, whose 5f levels r²SCAN misplaces, so the defect's levels are less sure than usual.", "These further numbers aren't settled. At a charge of +1 the search for a trapped hole found one that is bound by 0.51 eV, but only 23% of it lies on its leading atom. The distortion that traps the hole costs 0.60 eV, so that its light would peak at 3.00 eV. With a calculated band mass of 20 free-electron masses, a hydrogen-like model would bind the electron at a charge of +1 by roughly 4 eV, though it doesn't hold for so tight an orbit.", "Each charge's spin was chosen at a k-point that splits degenerate levels, and in PBEsol unless another came close there, so a higher one may be the true one. An electron that might trap itself beside it wasn't sought. This Ba has its usual valence at a charge of 0, so at −2 the last electrons may be trapped on the host's atoms beside it. This Ba has no valence electron left to give once the defect's charge is 0, so at +2 the further holes are on the host's atoms. Only the nearest neighbours are listed, so longer bonds may be left out.", "Another form of this crystal is 1 meV per atom lower, so this one may be unstable to a distortion that this supercell can't hold."], "on_the_method": {"known_error": "This sort of defect wasn't checked systematically, but donors' levels deeper than 0.1 eV were 0.4 eV from measured ones on average, and anion vacancies' 0.6 eV; formation energies were 0.5 eV off for Schottky and Frenkel pairs, nearly all in halides, and a like calculation of neutral oxygen vacancies was 0.8 eV off."}}, "run_times": {"this_property": ["Our DFT code, r²SCAN single point (10 atoms, 60 k-points): 7 s on 4 vCPUs (Intel Xeon).", "Our DFT code, HSE06 single point with band energies (10 atoms, 60 k-points, bands at 7 k-points): 62 s on 16 vCPUs (Intel Xeon).", "Our DFT code, r²SCAN single point with band energies (10 atoms, 5×5×5 k-mesh, bands at 4 k-points): 13 s on 4 vCPUs (Intel Xeon).", "Our DFT code, r²SCAN DFPT Γ-point phonons, permittivity and Born charges with their ground state (10 atoms, 108 k-points, 288-point k-mesh for the field's response in a reduced basis, 768-point k-mesh for the sum of the electric susceptibility): 11 min on 16 vCPUs (Intel Xeon).", "pydefect, finite-size charge corrections, 20 runs: 2 to 5 s each on 4 vCPUs (AMD EPYC), summing to 55 s.", "Its runs, timed or not, include those on the perfect crystal, and any on an element, but not those behind its hull of competing phases."]}}